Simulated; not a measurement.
{"material": "amorphous Ge₁₇S₅₀Te₃₃", "nominal_atomic_percent": {"Ge": 17.0, "S": 50.0, "Te": 33.0}, "how_its_cells_were_made": "A learned potential (a NEP) cooled 6 melts of about 100 atoms (starting temperature 1200 K) at 0.7 K/ps, under 0.3 GPa, and another, PET-MAD, annealed them. VASP, in r²SCAN+rVV10 without spin, then relaxed each glass's atoms and volume at 0 K. The melts were cooled under a load, which was chosen to bring six trial glasses near their measured densities. So fast a quench leaves more disorder than a real glass has, and the composition may really crystallise or unmix.", "cell": "Number 6 of 6. One cell's values scatter about the glass's.", "atoms_in_the_cell": {"Ge": 17, "S": 50, "Te": 33}, "structure": {"method": "A learned potential's quench, last relaxed in r²SCAN+rVV10 by our DFT code.", "cubic_cell_side_angstrom": 14.461, "positions_angstrom": {"Ge": [[4.01, 6.94, 6.81], [13.67, 4.87, 2.29], [14.02, 4.54, 5.53], [9.53, 14.27, 10.03], [4.14, 0.28, 11.24], [5.64, 4.41, 1.58], [11.39, 6.4, 12.41], [13.83, 2.25, 14.4], [7.14, 4.34, 9.53], [2.27, 9.5, 5.48], [9.5, 6.12, 9.57], [5.99, 5.79, 4.96], [10.69, 6.0, 0.87], [7.04, 0.98, 9.07], [3.93, 9.73, 8.65], [4.89, 1.32, 3.01], [7.83, 3.16, 3.86]], "S": [[4.0, 7.48, 8.96], [1.29, 1.15, 0.12], [13.26, 5.94, 11.29], [11.29, 6.15, 8.22], [5.79, 7.86, 5.78], [5.62, 5.12, 13.94], [14.37, 0.95, 7.74], [1.99, 7.37, 6.01], [9.43, 0.56, 2.74], [9.93, 7.6, 11.23], [8.03, 1.12, 11.06], [5.43, 4.18, 10.9], [0.1, 9.95, 12.48], [12.16, 3.42, 6.19], [6.08, 14.25, 1.86], [12.71, 2.21, 12.49], [9.19, 4.08, 10.41], [7.0, 2.84, 7.86], [2.1, 9.97, 9.93], [8.46, 14.05, 8.07], [5.27, 6.16, 2.89], [13.28, 6.61, 4.87], [8.89, 7.04, 1.65], [5.93, 10.6, 9.0], [9.72, 12.31, 11.12], [4.5, 4.81, 6.34], [3.09, 0.56, 4.08], [12.63, 1.39, 1.62], [11.45, 4.72, 2.52], [3.98, 2.92, 1.76], [7.66, 3.48, 1.66], [14.23, 6.91, 3.05], [10.25, 4.79, 13.5], [9.73, 1.99, 4.16], [11.92, 7.62, 14.26], [14.27, 4.46, 0.18], [6.1, 2.08, 4.74], [7.48, 6.41, 8.69], [11.41, 0.88, 9.59], [10.19, 14.04, 13.83], [3.5, 12.71, 11.79], [5.12, 14.33, 9.25], [0.95, 4.63, 7.18], [0.3, 3.52, 3.66], [0.13, 10.15, 5.5], [2.54, 1.83, 10.9], [5.25, 0.98, 13.05], [3.08, 9.46, 3.38], [3.71, 10.71, 6.65], [8.08, 5.02, 5.07]], "Te": [[10.07, 11.07, 5.96], [0.32, 12.53, 5.68], [13.27, 12.19, 8.54], [0.23, 10.68, 1.72], [3.04, 7.88, 12.67], [11.8, 9.42, 2.93], [4.59, 13.55, 0.05], [0.64, 13.56, 13.47], [10.41, 1.47, 0.58], [12.44, 4.49, 9.52], [6.84, 10.09, 3.36], [3.78, 9.82, 0.08], [3.22, 5.27, 13.77], [12.91, 12.43, 0.48], [4.2, 11.59, 3.12], [9.71, 7.89, 3.78], [10.6, 11.93, 2.88], [12.37, 10.8, 12.28], [12.32, 9.71, 9.34], [13.02, 0.04, 11.27], [3.61, 3.29, 9.33], [1.45, 12.29, 10.13], [12.84, 1.12, 5.88], [9.69, 9.7, 8.46], [7.51, 11.86, 5.47], [6.6, 9.78, 11.23], [3.87, 0.03, 6.37], [0.34, 7.75, 13.68], [7.5, 12.17, 12.15], [1.37, 12.87, 2.95], [8.29, 11.14, 1.18], [6.41, 9.02, 0.21], [1.93, 2.15, 6.97]]}}, "density": {"method": "The volume that VASP's r²SCAN+rVV10 gave after the learned potential's quench.", "known_error": "It was about 4% under the measured density in 32 chalcogenide glasses and films.", "g_per_cm3": 3.87}, "thermal_conductivity": {"method": "Calculated by the harmonic theory of Allen and Feldman, in r²SCAN+rVV10 without spin, by our plane-wave PAW DFT code. That relaxed the cell's atoms again at its volume, to 0.003 eV/Å, and found its force constants by perturbation theory, at 300 eV and Γ. They were interpolated to 4×4×4 wavevectors, with the long-ranged forces of the Born charges. A mode's diffusivity sums its couplings to the others by the heat flux, and we gave that sum's delta function a Gaussian's standard deviation of 0.46 meV, which is four spacings of the lower half of the modes. The modes have Bose–Einstein statistics, and the structure is frozen at every temperature. Anharmonicity, the long free paths of sound waves, any electrons' heat and a film's interfaces are left out.", "known_error": "It usually reads low, and it failed its check on changes. For about 35 chalcogenide glasses and films at room temperature, it gave a median of about 0.75 of the measured value, and 0.6 to 1.15 for eight in ten. Most bulk selenides read about 0.7, as did Ge₂Sb₂Te₅, the best-measured film, while one laboratory's films and two Te-rich glasses mostly read high. It followed the changes among bulk Ge–Ga–Se glasses, but among like tellurides it did worse than assuming none. Other temperatures are unchecked, and many such glasses soften or crystallise below 600 K.", "at_300_k_w_per_m_k": 0.145, "along_x_y_and_z_at_300_k_w_per_m_k": [0.136, 0.131, 0.169], "by_temperature_w_per_m_k": {"100 K": 0.129, "150 K": 0.138, "200 K": 0.142, "250 K": 0.144, "300 K": 0.145, "400 K": 0.147, "500 K": 0.147, "600 K": 0.148}}, "dielectric_response": {"method": "Perturbation theory in r²SCAN+rVV10 by our DFT code, on one shifted k-point, with the ions' part from the harmonic modes at Γ. One soft mode can dominate that part in a cell.", "known_error": "These weren't checked against measurements, and defect levels in a quenched cell's gap can inflate them. In 99 chalcogenide cells the electronic constant was a median 6% above that of a method in VASP, and the static one 9%. In this cell, the program warned that the k-points may be too few for this response.", "electronic_dielectric_constant": 8.69, "static_dielectric_constant": 18.9, "mean_born_charges_e": {"Ge": 2.78, "S": -1.39, "Te": 0.68}}, "run_times": ["r²SCAN+rVV10 relaxation, perturbation theory with a field and Allen–Feldman sums in our DFT code (100 atoms): 739 s on 16 vCPUs (AMD EPYC)."]}